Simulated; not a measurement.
{"formula": "C17H14ClNO5", "space_group": "P-1", "property": "band gap", "method": {"name": "HSE06, without phonons or spin–orbit coupling, but for the values that name the coupling", "program": "dft", "known_error": ""}, "notes": ["Coordinates of k are in the reciprocal axes of the conventional cell."], "values": {"band_gap_eV": 3.21, "gap_type": "indirect", "valence_top_at": "Γ", "conduction_bottom_at": "zone-boundary point k = (0.5, 0, 0)", "least_direct_gap_eV": 3.27, "least_direct_gap_at": "Γ", "band_gap_with_spin_orbit_eV": 3.21}, "structure": {"cell": {"a": 7.097, "b": 11.039, "c": 11.622, "alpha": 64.95, "beta": 88.33, "gamma": 70.48}, "sites": [["C", "2i", 0.0024, 0.2138, 0.0192], ["C", "2i", 0.094, 0.8379, 0.1492], ["C", "2i", 0.1081, 0.1091, 0.8363], ["C", "2i", 0.1429, 0.7854, 0.0587], ["C", "2i", 0.164, 0.053, 0.7386], ["C", "2i", 0.191, 0.5046, 0.726], ["C", "2i", 0.2036, 0.1614, 0.0027], ["C", "2i", 0.204, 0.6504, 0.669], ["C", "2i", 0.2254, 0.454, 0.6387], ["C", "2i", 0.2366, 0.148, 0.5225], ["C", "2i", 0.2413, 0.0302, 0.5073], ["C", "2i", 0.2563, 0.111, 0.9109], ["C", "2i", 0.2599, 0.5654, 0.5194], ["C", "2i", 0.2681, 0.2653, 0.42], ["C", "2i", 0.2796, 0.0259, 0.3887], ["C", "2i", 0.2987, 0.2602, 0.3069], ["C", "2i", 0.3242, 0.3762, 0.19], ["H", "2i", 0.0408, 0.7494, 0.9076], ["H", "2i", 0.0415, 0.0285, 0.7098], ["H", "2i", 0.159, 0.4541, 0.8229], ["H", "2i", 0.2105, 0.8381, 0.2071], ["H", "2i", 0.2129, 0.4068, 0.1101], ["H", "2i", 0.2179, 0.9383, 0.5823], ["H", "2i", 0.2283, 0.3524, 0.6464], ["H", "2i", 0.2645, 0.359, 0.4305], ["H", "2i", 0.2662, 0.7716, 0.4808], ["H", "2i", 0.3188, 0.1582, 0.0641], ["H", "2i", 0.3021, 0.9583, 0.7729], ["H", "2i", 0.3053, 0.469, 0.2071], ["H", "2i", 0.4131, 0.0722, 0.897], ["H", "2i", 0.4737, 0.3414, 0.162], ["O", "2i", 0.1804, 0.7301, 0.7198], ["O", "2i", 0.2008, 0.1656, 0.6285], ["O", "2i", 0.2904, 0.5611, 0.4176], ["O", "2i", 0.293, 0.9278, 0.361], ["O", "2i", 0.306, 0.1445, 0.2905], ["N", "2i", 0.2475, 0.6788, 0.5458], ["Cl", "2i", 0.3957, 0.7195, 0.0407]], "relaxed_in": "r²SCAN+rVV10", "starting_structure": "a measured one from the Crystallography Open Database"}, "ground_state": {"method": "r²SCAN+rVV10", "program": "dft", "energy_above_hull_meV_per_atom": 272, "band_gap_eV": 2.31, "magnetic_order": "none"}, "notes_on_the_results": {"notes": ["Spin–orbit coupling doesn't change the gap in r²SCAN on this structure, and so is taken not to change HSE06's."]}, "run_times": {"this_property": ["HSE06 single point with band energies (76 atoms, 12 k-points, bands at 4 k-points): 91 s on 32 vCPUs (Intel Xeon).", "r²SCAN single point, 2 runs (76 atoms): 18 s (12 k-points) and 27 s (60 k-points) on 16 vCPUs.", "r²SCAN single point with band energies, 2 runs (76 atoms, 12 k-points): 18 s (bands at 29 k-points) and 24 s (bands at 83 k-points) on 16 vCPUs (AMD EPYC).", "r²SCAN+SOC single point with band energies (76 atoms, 12 k-points, with a search for the band edges over many further k-points): 61 s on 16 vCPUs (Intel Xeon).", "Together these used 88 vCPU-minutes.", "Of these, the runs added for a study of the band edges with spin–orbit coupling (methods run: r²SCAN, r²SCAN+SOC) used 39 vCPU-minutes.", "A calculation may also rest on runs that weren't added for it."]}}